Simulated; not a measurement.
{"formula": "Ba2TeS", "space_group": "P6_3/mmc", "property": "Bader charges", "method": {"name": "r²SCAN+rVV10, with Bader's analysis of the density", "program": "our DFT code", "known_error": "In our tests on over 100 crystals, our DFT code's and VASP's mean charges of an element differed by 0.01 e in the median, and by about 0.3 e at most, in perchlorates, where our DFT code's match a calculation with all the electrons."}, "notes": ["A Bader charge is not an oxidation state: in a salt it's usually smaller, and in an alloy it also counts how the atoms share the space.", "Our own script averages the atoms' charges, and gives any maximum of the density on a bond between two like atoms of a non-metal or metalloid to those atoms.", "The values leave out spin–orbit coupling.", "The remaining notes are on the crystal's structure and ground state.", "The gap in r²SCAN+rVV10 is typically 20 to 30% too narrow, by our tests.", "With spin–orbit coupling a gap in r²SCAN+rVV10 is usually too narrow, so it needn't be nearer the real one than the gap without."], "caution": "The crystal's structure or ground state is in some doubt; see the notes after the results.", "structure": {"cell": {"a": 4.691, "c": 15.849}, "sites": [["Ba", "4f", "1/3", "2/3", 0.6123], ["Te", "2c", "1/3", "2/3", 0.25], ["S", "2a", 0, 0, 0]], "relaxed_in": "r²SCAN+rVV10", "starting_structure": "a calculated one from the Alexandria database"}, "values": {"mean_charges_e": {"Ba": 1.43, "Te": -1.38, "S": -1.48}, "mean_basin_volumes_Å3": {"Ba": 28.9, "Te": 53.6, "S": 39.6}}, "ground_state": {"method": "r²SCAN+rVV10", "program": "our DFT code", "energy_above_hull_meV_per_atom": 61, "magnetic_order": "none"}, "notes_on_the_results": {"notes": ["The remaining notes are on the crystal's structure and ground state.", "Another structure of this formula, one from Alexandria in space group R-3m, lies 30 meV per atom below the crystal."]}, "run_times": {"this_property": ["Our DFT code, r²SCAN+rVV10 single point with Bader charges (8 atoms, 192 k-points): 23 s on 4 vCPUs (Intel Xeon)."]}}